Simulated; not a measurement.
{"formula": "Cs2Au2Cd3", "space_group": "C2/m", "property": "Bader charges", "method": {"name": "r²SCAN, with Bader's analysis of the density", "program": "our DFT code", "known_error": "In our tests on over 100 crystals, our DFT code's and VASP's mean charges of an element differed by 0.01 e in the median, and by about 0.3 e at most, in perchlorates, where our DFT code's match a calculation with all the electrons."}, "notes": ["Sites are numbered by element in the order of the structure's list, and are given only where an element's atoms differ by 0.05 e or more.", "A Bader charge is not an oxidation state: in a salt it's usually smaller, and in an alloy it also counts how the atoms share the space.", "Our own script averages the atoms' charges, and gives any maximum of the density on a bond between two like atoms of a non-metal or metalloid to those atoms.", "Electrons between the atoms, as in an electride, count as an atom's unless the density has a maximum there.", "The values leave out spin–orbit coupling."], "structure": {"cell": {"a": 13.449, "b": 4.733, "c": 8.659, "beta": 124.45}, "sites": [["Cs", "4i", 0.3629, 0, 0.2311], ["Au", "4i", 0.3829, 0, 0.7993], ["Cd", "2a", 0, 0, 0], ["Cd", "4i", 0.1678, 0, 0.4215]], "relaxed_in": "r²SCAN", "starting_structure": "a calculated one from the Open Quantum Materials Database"}, "values": {"mean_charges_e": {"Cs": 0.68, "Au": -0.81, "Cd": 0.09}, "charges_of_unlike_sites_e": {"Cd1": 0.18, "Cd2": 0.04}, "mean_basin_volumes_Å3": {"Cs": 40.1, "Au": 31.0, "Cd": 28.4}}, "ground_state": {"method": "r²SCAN", "program": "our DFT code", "energy_above_hull_meV_per_atom": 3, "magnetic_order": "none"}, "run_times": {"this_property": ["Our DFT code, r²SCAN single point with Bader charges (7 atoms, 432 k-points): 8 s on 16 vCPUs (AMD EPYC)."]}}